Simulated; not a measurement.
{"step": "TiH(NH2)Cl* → TiHCl* + NH2*", "face": "TiN(100)", "about": "Part of a network of reactions for the thermal atomic layer deposition of TiN on itself. The slab was cut from the crystal at rev-vdW-DF2's lattice (a = 4.230 Å), and is 6.4 Å thick, with its lowest 50% of atoms held and N and Ti outermost. In rev-vdW-DF2 it had the lowest surface energy of 6 endings with the film's own formula, of 6 low-index faces that aren't polar, each in its smallest cell. In rev-vdW-DF2's tests of this slab with Cl, CO and an adatom, a finer k-mesh than the energies' moved an energy of adsorption by up to 0.03 eV (1.4%), a wider cell (where the site was the same) by 0.010 eV (0.5%), and more held layers by 0.12 eV (6.2%), where the percentages are of those energies' mean size. Its low work function can bring the program's warning of density in the vacuum, but 7.5 Å more vacuum moved the energies of NH₃, NH₂ and Br by under 0.001 eV (0.1% of their binding). Vibrations are taken on a rigid slab, so by the reduced mass the stretch of a bond to one of its N, other than H's, can be a quarter or more too low.", "method": "Plane-wave PAW DFT in our DFT code. rev-vdW-DF2 made the structures and vibrations, from starts that learned potentials proposed, and r²SCAN+rVV10, optB88-vdW and RPBE are single points on those structures. optB88-vdW is close kin to rev-vdW-DF2, so their agreement shows little, and RPBE has no dispersion, so it binds large fragments too weakly. A star marks what is adsorbed. Each fragment is alone in its cell on a clean face, where a film that grows is crowded and rough. Energies are electronic, with no zero-point energy unless they say so. The slab is Ti48N48, with its lowest 48 atoms held, in a cell of 1.07 nm² by 22.5 Å, with a dipole correction. Its k-mesh is 2×2 shifted for structures and 3×3 for energies, which are extrapolated from a Gaussian smearing of 0.2 eV. Each energy had a search for lower electronic states. rev-vdW-DF2's also tested for a magnet, and the other methods have spin only where it found one. Wavenumbers are with the slab held still, so by the reduced mass the stretch of a bond to one of its atoms is too low, by up to about half where that atom is much the lighter. Reactants and products are each at their lowest found, and apart, from runs that aren't among those timed here. Atoms count as bonded within 1.22 times the sum of their covalent radii plus 0.1 Å, and hollows of different stacking aren't told apart.", "search": "The learned potential PET-MAD began 18 scans and 40 guesses with the bonds half made, and refined the lowest, which it also tried at 24 other places. Another learned potential climbed from 32 copies of the lowest tops. DFT tried 1 of the lowest paths, and a lower one may exist. Moves between sites and conformers are taken to be faster than the step. One calculator jumped between all these structures, which is the likely cause of any warning on its trajectory's energy.", "known_errors": ["Against 15 barriers of small molecules on Ru, Rh, Ir and NiAl, derived from measurements (three are those of functionals that match molecular beams, one of them RPBE), the mean absolute error was 0.41 eV (46% of the mean size) in rev-vdW-DF2, 0.50 (55%) in r²SCAN+rVV10, 0.35 (39%) in optB88-vdW and 0.16 (18%) in RPBE. On average rev-vdW-DF2 put the 7 from the gas 0.56 eV (77%) too low, the 5 splittings on the surface 0.29 eV (31%) too low and the 3 recombinations 0.28 eV (22%) too high. In rev-vdW-DF2, 29 differences between them of over 0.2 eV (0.87 on average) were 58% off, and 86% had the right sign. So rev-vdW-DF2 missed our pass mark (0.2 eV and 25%, with differences under 50% off and 85% right in sign). RPBE met it. Trends between faces are barely tested. No measured case had a halogen, a precursor or a large ligand, or was on Mo or a silicide.", "In all 26 whole reactions that were checked against tabulated enthalpies (of metal halides, carbonyls and RuO₄), all four methods put the way from the gaseous precursor to the film too far uphill, by a mean 1.6 to 1.9 eV a molecule (47% to 57% of the mean size). Their spread doesn't show this error, and how it's shared among the steps is unknown.", "A random 162 steps were searched again on PET-MAD alone, about three times as hard and from another seed. In rev-vdW-DF2 its top was over 0.1 eV lower (about 14% of a typical barrier) in 24, and that much higher in 11. Only 10 of the lower ones were converged saddles that lead to the products, and those were at most 0.5 eV lower.", "As a test of the program alone, VASP made r²SCAN+rVV10 single points on the same structures for 1099 steps of smaller fragments without spin. Its barriers differed from our DFT code's by a mean 0.004 eV (0.6% of their mean size), and by at most 0.03."], "outcome": "The top is a saddle that was converged on DFT's forces, with a negative curvature along its mode. DFT relaxations from its two sides gave the structures before and after it. Those could stop at 0.05 eV/Å, so either may be a shelf and no true minimum.", "top_above_the_reactants_eV": {"rev-vdW-DF2": 1.57, "r²SCAN+rVV10": 1.52, "optB88-vdW": 1.53, "RPBE": 1.56, "range": "0.05 eV, 3% of their mean size (0.05 eV without RPBE)"}, "reaction_energy_eV": {"rev-vdW-DF2": 1.48, "r²SCAN+rVV10": 1.43, "optB88-vdW": 1.4, "RPBE": 1.33, "range": "0.15 eV, 11% of their mean size (0.08 eV without RPBE)", "signs": "agree"}, "rates": {"about": "By transition-state theory, at kT/h over the highest in free energy of the top and the two sides, with no tunnelling, diffusion or count of equivalent paths. Where two fragments meet, a constant is per site, and is to be multiplied by both coverages. The adsorbate's atoms vibrate harmonically on a rigid slab, with imaginary modes and those under 50 cm⁻¹ raised to that, which understates the entropy of what is loosely bound.", "°C": [200, 300, 400], "forward": {"rev-vdW-DF2_zero_point_change_to_the_top_eV": -0.01, "rev-vdW-DF2_prefactor_over_the_top_at_300_°C_per_s": "3.8e+12", "log10_rate_constant_per_s": {"rev-vdW-DF2": [-4.0, -1.1, 0.9], "r²SCAN+rVV10": [-3.5, -0.7, 1.3], "optB88-vdW": [-3.6, -0.7, 1.3], "RPBE": [-3.9, -1.0, 1.0], "range": [0.5, 0.4, 0.4], "range_without_RPBE": [0.5, 0.4, 0.4]}}, "backward": {"rev-vdW-DF2_zero_point_change_to_the_top_eV": 0.03, "rev-vdW-DF2_prefactor_over_the_top_at_300_°C_per_s": "1.0e+12", "log10_rate_constant_per_s": {"rev-vdW-DF2": [10.7, 10.9, 11.1], "r²SCAN+rVV10": [10.7, 10.9, 11.1], "optB88-vdW": [10.4, 10.7, 10.8], "RPBE": [9.3, 9.7, 10.0], "range": [1.4, 1.2, 1.1], "range_without_RPBE": [0.3, 0.2, 0.3]}}}, "in_rev-vdW-DF2": {"apart": {"TiH(NH2)Cl*": "Ti to 1 N and 4 Ti; Cl to 1 Ti; H to 1 Ti; N to 1 Ti", "TiHCl*": "Ti to 1 N and 4 Ti; Cl to 1 Ti; H to 1 Ti", "NH2*": "N to 1 Ti"}, "along_the_path": {"before": {"eV_against_the_top_on_the_structures_mesh": -1.46, "parting_Ti1–N4_Å": 2.0, "bonded": "Ti to 1 N and 4 Ti; Cl to 1 Ti; H to 1 Ti; N to 1 Ti"}, "top": {"eV_against_the_top_on_the_structures_mesh": 0.0, "parting_Ti1–N4_Å": 3.19, "bonded": "Ti to 1 N and 4 Ti; Cl to 1 Ti; H to 1 Ti; N to 2 Ti"}, "after": {"eV_against_the_top_on_the_structures_mesh": -0.02, "parting_Ti1–N4_Å": 3.52, "bonded": "Ti to 1 N and 4 Ti; Cl to 1 Ti; H to 1 Ti; N to 2 Ti"}}, "at_the_top": {"bonds_to_the_slab_Å": {"Ti1–N(s)": [1.88], "Ti1–Ti(s)": [2.79, 2.89, 2.97, 3.07], "Cl2–Ti(s)": [2.68], "H3–Ti(s)": [1.98], "N4–Ti(s)": [2.27, 2.28]}, "own_bonds_Å": {"Ti1–Cl2": 2.33, "Ti1–H3": 1.85, "N4–H5": 1.03, "N4–H6": 1.03}, "bader_charge_e": -0.62, "bader_charges_e": {"Ti1": 1.27, "Cl2": -0.71, "H3": -0.59, "N4": -1.21, "H5": 0.31, "H6": 0.31}, "work_function_eV": {"clean": 3.17, "with_it": 3.52}, "d_band_centre_of_the_bonded_atoms_when_clean_eV": 0.79, "moment_of_the_cell_μB": 0.49, "largest_move_of_a_slab_atom_Å": 0.22, "wavenumbers_cm-1": "114i 74 105 119 140 232 274 360 369 546 580 656 751 978 1340 1473 3315 3416", "structure_Å": "Ti1 0.00 0.00 1.88; Cl2 0.31 -2.18 2.63; H3 -0.47 1.79 1.89; N4 2.75 1.60 1.81; H5 2.09 2.14 2.38; H6 3.44 1.18 2.44; Ti(s) -0.58 2.06 -0.06; Ti(s) 2.06 0.38 0.02; Ti(s) -2.28 -0.54 -0.10; Ti(s) 0.30 -2.25 -0.04; N(s) -0.12 -0.09 0.00; Ti(s) 3.56 2.75 0.02"}}, "run_times": ["a search for a fragment's poses with the learned potential PET-MAD (102 atoms): 615 s on 16 vCPUs (Intel Xeon).", "a search for a step's saddles with the learned potential PET-MAD (102 atoms): 1,244 s on 16 vCPUs (Intel Xeon).", "rev-vdW-DF2 search for a saddle and its ends in our DFT code, with the learned potential PET-MAD choosing the steps (102 atoms): 2,274 s on 16 vCPUs (Intel Xeon).", "rev-vdW-DF2 relaxation of a slab in our DFT code (96 atoms): 72 s on 16 vCPUs (Intel Xeon).", "rev-vdW-DF2 single point on a slab in our DFT code, with a search for lower electronic states, 2 runs (96 atoms): 50 to 317 s each on 16 vCPUs (AMD EPYC, Intel Xeon).", "r²SCAN+rVV10 single point on a slab in our DFT code, with a search for lower electronic states (96 atoms): 131 s on 16 vCPUs (AMD EPYC).", "optB88-vdW single point on a slab in our DFT code, with a search for lower electronic states (96 atoms): 105 s on 16 vCPUs (Intel Xeon).", "RPBE single point on a slab in our DFT code, with a search for lower electronic states (96 atoms): 47 s on 16 vCPUs (Intel Xeon).", "searches for saddles and their ends with a learned potential, and not DFT (102 atoms): 22 s on one shared H100.", "rev-vdW-DF2 single point on a slab in our DFT code, with a search for lower electronic states (102 atoms): 248 s on 32 vCPUs (AMD EPYC).", "r²SCAN+rVV10 single point on a slab in our DFT code, with a search for lower electronic states (102 atoms): 334 s on 32 vCPUs (AMD EPYC).", "optB88-vdW single point on a slab in our DFT code, with a search for lower electronic states (102 atoms): 409 s on 32 vCPUs (Intel Xeon).", "RPBE single point on a slab in our DFT code, with a search for lower electronic states (102 atoms): 301 s on 32 vCPUs (AMD EPYC).", "rev-vdW-DF2 force constants of an adsorbate by finite differences in our DFT code (102 atoms): 2,648 s on 16 vCPUs (Intel Xeon)."]}